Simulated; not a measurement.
{"formula": "YNbRh2Bi2", "space_group": "Pmn2_1", "property": "second-order optical susceptibility", "method": {"name": "r²SCAN perturbation theory to third order, for the electrons at low frequency with the ions held", "program": "The DFT code, with our own scripts for the figures over directions", "known_error": "In our tests on CdTe, ZnGeP₂, GaAs and ZnO, whose gaps in r²SCAN are under 1.5 eV, the largest entries were 1.2, 1.2, 1.35 and 3.2 times those measured with infrared light (ZnO's by Zu et al., arXiv:2304.14532), and a smaller entry was far rougher."}, "notes": ["The response has local fields but no excitons, and keeps r²SCAN's own gap, which is about 0.7 eV on its k-mesh, though a mesh can miss the band edges.", "d is half of χ⁽²⁾, in Voigt's notation with x, y and z along a, b and c. Symmetry, and Kleinman's at low frequency, gives the entries that aren't listed, and all change sign in the inverted crystal.", "A powder's d is Kurtz and Perry's root mean square over orientations, which ignores phase matching. The largest d is a size, without its sign.", "A direction in square brackets is a lattice vector's.", "If spin–orbit coupling, which this response leaves out, makes the real gap narrower than r²SCAN's is without it, the electrons' response is probably larger, and if it closes or inverts the gap these values don't hold.", "The tests that give the known error had no compound of Bi."], "caution": "The crystal's structure or ground state is in some doubt; see the notes after the results.", "values": {"powder_d_pm_per_V": 168, "largest_d_with_pump_and_harmonic_polarised_alike_pm_per_V": 249, "light_polarised_for_that_d": "along [201]", "d_pm_per_V": {"d31": 220, "d32": -175, "d33": -28.5}, "refractive_indices_for_light_polarised": {"along a": 4.391, "along b": 4.36, "along c": 4.416}, "miller_ratio_pm_per_V": 0.028}, "structure": {"cell": {"a": 4.57, "b": 9.1, "c": 6.447}, "sites": [["Y", "2a", 0, 0.1251, 0], ["Nb", "2a", 0, 0.6208, 0.0246], ["Rh", "2a", 0, 0.3917, 0.2824], ["Rh", "2a", 0, 0.8485, 0.237], ["Bi", "2a", 0, 0.1264, 0.4957], ["Bi", "2a", 0, 0.6258, 0.535]], "relaxed_in": "r²SCAN", "starting_structure": "a calculated one from the Open Quantum Materials Database"}, "ground_state": {"method": "r²SCAN", "program": "dft", "energy_above_hull_meV_per_atom": 0, "magnetic_order": "none"}, "notes_on_the_results": {"notes": ["Miller's ratio is the powder's d over the cube of the mean linear susceptibility. The run bounds its own numerical error at 0.13 pm/V in an entry of d.", "The remaining notes are on the crystal's structure and ground state.", "Spin–orbit coupling narrows the gap in r²SCAN little, if at all. In our tests on such compounds of Pb, Bi or Po, that gap was typically 20 to 30% narrower than HSE06's, which may itself be too wide."]}, "run_times": {"this_property": ["r²SCAN DFPT Raman tensors and χ⁽²⁾ with their ground state (12 atoms, 60 k-points, 192-point k-mesh for the density and further k-points of its own for the field's response): 8.1 min on 16 vCPUs (Intel Xeon)."]}}